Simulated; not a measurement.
{"material": "amorphous SiO₂/largely crystalline HfO₂ with an oxide layer of 75% Ca and 25% La", "family": "dipole layers between amorphous silica and largely crystalline hafnia", "design": {"dopant": "La", "codopant": "Ca", "share": 75}, "added_cations_1e14_per_cm2": {"Ca": 5.44, "La": 1.81}, "method": "Learned potentials made this structure. NEP89 quenched the two films, and PET-MAD relaxed them, and then, with every mass set to 25 u, melted the middle of the stack at 5000 K, held it at 3200 K for 4.5 ps, cooled it to 1400 K in 9 ps and then to 100 K, and relaxed it. r²SCAN at 500 eV (PAW, Γ point, dipole correction) then relaxed it for up to 12 steps, towards 0.12 eV/Å. Atoms tagged 0 stayed where the potentials put them, and those tagged 2 moved as one body. The undoped stacks' and crystalline oxides' values were calculated beforehand in the DFT code, with the same PAW files. A threshold shift is the vacuum step of a blank, which is the same stack with a layer of HfO₂, less this stack's.", "check_against_measurements": "This method missed its check: for six elements, differences between mean shifts were 0.32 V off, where 0.25 was allowed and predicting no change gives 0.44. That supports a large change's direction, and not its size. The other quantities are unchecked. No measured shift was compared for Ca.", "limits": "There is no silicon channel, gate metal or fixed charge, and the layer was put at the interface by hand. The potentials have no explicit long-range electrostatics. PET-MAD's energies favour large dipoles more than r²SCAN's do, so it probably exaggerates differences between layers. The slab's free faces can set its gap. The melt's height is fixed by an assumed volume for each oxide, which the added thickness mostly repeats.", "note": "This is one small glass. Its step scatters from glass to glass by 0.6 to 1.2 V, depending on the layer, so only the mean of many is a prediction. A state's shares are as the DFT code divides it among the atoms, and another division would give other shares.", "zero_of_the_shifts": "The blank only adds HfO₂ to HfO₂, which should shift nothing, yet its vacuum step lies 0.26 ± 0.05 V from that of the stack with no layer, for an unknown cause. So the zero of these shifts is unsure by about that much, and those from the blank were mostly more negative than the measured ones.", "threshold_shift_of_all_cells_V": {"mean": -0.811, "standard_error": 0.077, "cells": 128, "mean_from_the_stack_with_no_layer": -0.547}, "r2SCAN": {"vacuum_step_hafnia_less_silica_eV": 0.21, "slab_gap_eV": 3.833, "highest_filled_state_shares": {"O": 0.95, "Si": 0.0, "Hf": 0.03, "Ca": 0.01, "La": 0.0}, "lowest_empty_state_shares": {"O": 0.65, "Si": 0.33, "Hf": 0.0, "Ca": 0.02, "La": 0.01}, "threshold_shift_V": -1.818, "largest_force_left_eV_per_angstrom": 0.1, "dopants": {"Ca": {"effective_coordination_number": 5.21, "oxygen_bond_angstrom": 2.379, "share_of_its_oxygens_on_Si": 0.33, "share_of_its_oxygens_on_Hf": 0.7}, "La": {"effective_coordination_number": 5.39, "oxygen_bond_angstrom": 2.43, "share_of_its_oxygens_on_Si": 0.5, "share_of_its_oxygens_on_Hf": 0.75}}, "Si_O_Si_bridges": 43, "oxygens_on_one_Si": 10, "O_O_bonds": 0}, "structure_from_the_learned_potentials": {"cell_angstrom": [10.5, 10.5, 28.0], "elements": "O O O Si O Si O Si O O O Si Si O Si O Si O O Si O O O Si Si O O O Si Si O Si O Si O Si O Si O Si O O Si O Si O O O O Si O O O O O O O O O O Si O Si O Si O O O O O Si O Hf Hf O Hf O O O O O O Hf O Hf Hf O Hf O Hf O O O O O Hf Hf Hf O O Hf O Hf O O O O Hf Hf O O O Hf O O O Hf O O Hf O O O Hf O O O O O O Hf O Hf O O O Hf O O Hf O O Hf O Ca Ca O Ca La O O Ca O O O Ca La Ca O O O", "tags": "11101001101000111110100100000011100101010110010010110101001111001000111022211212212212111122111211121212112121212212112221222121211121221212122111111111111111111", "positions_angstrom": [[2.473, 5.934, 9.88], [4.958, 5.382, 9.715], [4.737, 0.428, 9.788], [3.048, 6.274, 8.372], [6.612, 7.415, 9.978], [3.704, 4.766, 5.906], [3.866, 1.414, 7.417], [7.909, 4.327, 11.428], [9.823, 4.958, 14.94], [5.513, 8.206, 5.292], [9.172, 7.079, 11.016], [8.765, 9.824, 6.224], [5.03, 0.634, 8.234], [2.208, 0.648, 5.468], [3.502, 10.382, 10.679], [9.401, 9.402, 13.205], [5.552, 6.82, 8.945], [0.027, 9.888, 9.992], [8.5, 1.588, 9.76], [8.962, 6.721, 6.416], [7.123, 5.636, 11.893], [8.94, 5.704, 7.695], [10.147, 10.12, 5.38], [3.168, 8.323, 12.667], [7.987, 1.631, 8.211], [7.657, 6.452, 5.445], [0.04, 3.918, 8.853], [5.44, 9.821, 7.342], [5.764, 9.775, 5.735], [8.961, 4.293, 8.492], [7.238, 2.872, 11.688], [8.117, 1.531, 11.33], [1.186, 1.576, 8.879], [3.611, 1.467, 5.816], [2.461, 5.691, 5.304], [3.486, 5.519, 13.253], [8.666, 0.412, 7.414], [10.422, 3.088, 12.37], [1.766, 6.825, 7.55], [1.12, 10.456, 8.982], [6.324, 6.992, 7.489], [8.104, 4.472, 9.825], [3.562, 4.747, 10.38], [6.371, 1.542, 8.284], [6.106, 6.777, 5.884], [9.521, 1.717, 12.192], [8.414, 3.063, 7.562], [5.112, 5.533, 5.48], [2.726, 0.932, 11.585], [1.471, 6.856, 5.941], [7.45, 0.177, 11.818], [2.498, 9.761, 9.544], [4.819, 0.511, 5.14], [1.577, 8.245, 12.206], [8.879, 8.308, 6.821], [3.628, 4.395, 11.983], [3.632, 4.993, 7.527], [3.628, 3.132, 5.494], [4.048, 9.187, 11.605], [0.912, 3.102, 11.119], [7.811, 9.543, 12.962], [7.216, 8.134, 12.426], [1.202, 9.896, 5.886], [1.726, 8.403, 5.407], [7.576, 7.1, 11.256], [1.096, 9.805, 7.491], [4.09, 7.516, 8.57], [7.354, 10.024, 5.408], [9.359, 4.328, 12.22], [2.839, 3.499, 9.592], [1.246, 3.035, 9.553], [10.402, 6.494, 5.674], [3.702, 9.199, 22.426], [8.959, 9.194, 22.438], [4.849, 0.446, 22.86], [2.082, 9.248, 18.6], [3.864, 10.183, 18.772], [10.423, 2.194, 21.042], [1.558, 5.765, 16.841], [5.174, 5.698, 21.041], [4.845, 3.948, 22.855], [6.384, 7.533, 19.148], [3.698, 5.695, 22.426], [7.705, 2.194, 20.855], [6.401, 0.51, 15.783], [1.04, 0.446, 21.324], [6.412, 3.957, 19.295], [8.56, 3.476, 15.679], [1.943, 5.597, 13.795], [2.616, 5.597, 18.662], [10.426, 9.195, 21.043], [7.7, 5.697, 20.854], [7.291, 9.972, 17.331], [6.716, 3.695, 15.017], [5.01, 9.443, 16.478], [1.035, 7.444, 21.32], [5.036, 3.943, 16.087], [7.375, 2.304, 18.606], [3.824, 4.227, 17.894], [2.409, 0.45, 22.799], [2.969, 0.009, 15.676], [10.102, 7.44, 22.853], [7.162, 5.738, 18.429], [4.845, 7.446, 22.857], [8.279, 1.484, 15.597], [5.826, 2.188, 17.167], [7.663, 0.446, 22.817], [0.038, 7.256, 17.183], [3.7, 2.195, 22.428], [8.144, 3.95, 17.53], [2.448, 5.692, 20.837], [1.179, 7.373, 19.107], [1.036, 3.944, 21.321], [2.454, 9.206, 20.838], [6.34, 0.588, 19.302], [5.18, 9.199, 21.046], [0.658, 2.141, 18.232], [1.232, 3.858, 19.14], [2.405, 3.947, 22.794], [8.957, 2.191, 22.438], [10.42, 5.693, 21.038], [0.0, 9.2, 17.593], [7.66, 7.446, 22.811], [6.29, 3.946, 21.337], [10.102, 3.943, 22.856], [0.83, 3.034, 13.66], [2.452, 2.193, 20.837], [10.18, 7.834, 15.334], [2.406, 7.448, 22.789], [1.009, 0.372, 19.295], [5.637, 9.327, 18.431], [3.126, 3.445, 15.317], [8.954, 5.692, 22.437], [2.342, 8.815, 16.648], [7.659, 3.945, 22.811], [7.709, 9.203, 20.856], [1.273, 4.226, 15.379], [10.106, 0.443, 22.858], [9.227, 1.565, 18.472], [6.294, 0.447, 21.341], [7.068, 9.858, 14.328], [5.179, 2.196, 21.047], [6.29, 7.447, 21.338], [2.247, 1.211, 17.219], [9.896, 10.165, 15.46], [3.973, 1.996, 18.81], [1.521, 0.389, 14.436], [8.96, 9.836, 18.982], [10.223, 6.844, 13.432], [3.383, 8.78, 14.19], [0.154, 2.938, 16.451], [0.699, 10.437, 12.298], [4.559, 1.055, 14.917], [8.848, 6.633, 17.896], [5.898, 5.665, 16.887], [3.144, 2.171, 13.387], [4.128, 7.32, 16.008], [0.621, 7.747, 10.092], [4.512, 5.387, 14.482], [3.699, 7.243, 18.318], [3.835, 6.855, 12.429]]}, "structure_after_r2SCAN": {"cell_angstrom": [10.5, 10.5, 28.0], "elements": "O O O Si O Si O Si O O O Si Si O Si O Si O O Si O O O Si Si O O O Si Si O Si O Si O Si O Si O Si O O Si O Si O O O O Si O O O O O O O O O O Si O Si O Si O O O O O Si O Hf Hf O Hf O O O O O O Hf O Hf Hf O Hf O Hf O O O O O Hf Hf Hf O O Hf O Hf O O O O Hf Hf O O O Hf O O O Hf O O Hf O O O Hf O O O O O O Hf O Hf O O O Hf O O Hf O O Hf O Ca Ca O Ca La O O Ca O O O Ca La Ca O O O", "tags": "11101001101000111110100100000011100101010110010010110101001111001000111022211212212212111122111211121212112121212212112221222121211121221212122111111111111111111", "positions_angstrom": [[2.446, 5.936, 9.868], [4.915, 5.376, 9.716], [4.686, 0.419, 9.781], [3.048, 6.274, 8.372], [6.58, 7.422, 9.977], [3.704, 4.766, 5.906], [3.866, 1.414, 7.417], [7.843, 4.306, 11.39], [9.618, 4.883, 14.908], [5.513, 8.206, 5.292], [9.088, 7.075, 11.065], [8.765, 9.824, 6.224], [5.03, 0.634, 8.234], [2.208, 0.648, 5.468], [3.448, 10.362, 10.684], [9.241, 9.406, 13.243], [5.536, 6.808, 8.948], [-0.015, 9.876, 9.97], [8.499, 1.579, 9.753], [8.962, 6.721, 6.416], [7.038, 5.601, 11.866], [8.94, 5.704, 7.695], [10.147, 10.12, 5.38], [3.048, 8.307, 12.669], [7.987, 1.631, 8.211], [7.657, 6.452, 5.445], [0.04, 3.918, 8.853], [5.44, 9.821, 7.342], [5.764, 9.775, 5.735], [8.961, 4.293, 8.492], [7.17, 2.849, 11.631], [8.055, 1.503, 11.308], [1.17, 1.562, 8.865], [3.611, 1.467, 5.816], [2.461, 5.691, 5.304], [3.324, 5.503, 13.268], [8.666, 0.412, 7.414], [10.338, 3.06, 12.357], [1.766, 6.825, 7.55], [1.102, 10.442, 8.99], [6.324, 6.992, 7.489], [8.062, 4.482, 9.793], [3.51, 4.746, 10.398], [6.371, 1.542, 8.284], [6.106, 6.777, 5.884], [9.435, 1.691, 12.198], [8.414, 3.063, 7.562], [5.112, 5.533, 5.48], [2.625, 0.904, 11.561], [1.471, 6.856, 5.941], [7.373, 0.137, 11.746], [2.468, 9.727, 9.536], [4.819, 0.511, 5.14], [1.466, 8.239, 12.179], [8.879, 8.308, 6.821], [3.513, 4.385, 11.996], [3.632, 4.993, 7.527], [3.628, 3.132, 5.494], [3.969, 9.172, 11.631], [0.84, 3.052, 11.115], [7.658, 9.541, 12.96], [7.094, 8.101, 12.458], [1.202, 9.896, 5.886], [1.726, 8.403, 5.407], [7.492, 7.086, 11.286], [1.096, 9.805, 7.491], [4.09, 7.516, 8.57], [7.354, 10.024, 5.408], [9.297, 4.308, 12.163], [2.798, 3.498, 9.602], [1.221, 3.01, 9.563], [10.402, 6.494, 5.674], [3.406, 9.144, 22.448], [8.663, 9.139, 22.46], [4.553, 0.391, 22.882], [1.818, 9.174, 18.63], [3.587, 10.126, 18.757], [10.127, 2.139, 21.063], [1.304, 5.729, 16.844], [4.879, 5.643, 21.063], [4.549, 3.894, 22.877], [6.102, 7.485, 19.166], [3.402, 5.64, 22.447], [7.409, 2.139, 20.877], [6.168, 0.475, 15.802], [0.744, 0.391, 21.345], [6.12, 3.899, 19.312], [8.334, 3.437, 15.717], [1.776, 5.578, 13.801], [2.329, 5.54, 18.7], [10.13, 9.141, 21.065], [7.404, 5.643, 20.876], [7.037, 9.925, 17.351], [6.494, 3.671, 15.054], [4.76, 9.406, 16.491], [0.739, 7.39, 21.341], [4.815, 3.91, 16.125], [7.111, 2.258, 18.641], [3.547, 4.195, 17.921], [2.113, 0.396, 22.82], [2.754, -0.026, 15.73], [9.806, 7.385, 22.875], [6.882, 5.684, 18.477], [4.549, 7.391, 22.878], [8.052, 1.454, 15.638], [5.578, 2.138, 17.175], [7.367, 0.391, 22.838], [-0.245, 7.199, 17.231], [3.404, 2.14, 22.45], [7.88, 3.91, 17.564], [2.152, 5.638, 20.858], [0.872, 7.3, 19.126], [0.74, 3.889, 21.343], [2.158, 9.152, 20.86], [6.044, 0.551, 19.317], [4.884, 9.144, 21.068], [0.397, 2.088, 18.258], [0.94, 3.82, 19.151], [2.11, 3.892, 22.816], [8.661, 2.137, 22.46], [10.124, 5.638, 21.06], [-0.276, 9.141, 17.627], [7.364, 7.392, 22.833], [5.994, 3.892, 21.359], [9.806, 3.888, 22.877], [0.726, 3.017, 13.653], [2.157, 2.139, 20.859], [9.928, 7.781, 15.371], [2.11, 7.393, 22.81], [0.746, 0.318, 19.308], [5.377, 9.283, 18.454], [2.921, 3.434, 15.326], [8.658, 5.637, 22.459], [2.057, 8.787, 16.658], [7.363, 3.89, 22.833], [7.413, 9.149, 20.877], [1.066, 4.179, 15.413], [9.81, 0.388, 22.88], [8.964, 1.527, 18.486], [5.999, 0.392, 21.362], [6.841, 9.923, 14.265], [4.883, 2.141, 21.069], [5.994, 7.392, 21.36], [1.989, 1.197, 17.224], [9.689, 10.128, 15.512], [3.713, 1.947, 18.838], [1.347, 0.363, 14.444], [8.693, 9.791, 19.009], [10.082, 6.816, 13.473], [3.207, 8.74, 14.202], [-0.074, 2.906, 16.471], [0.569, 10.392, 12.33], [4.334, 1.019, 14.939], [8.562, 6.583, 17.914], [5.619, 5.64, 16.94], [2.974, 2.108, 13.435], [3.84, 7.27, 16.058], [0.533, 7.723, 10.116], [4.329, 5.374, 14.507], [3.378, 7.223, 18.371], [3.68, 6.827, 12.424]]}, "run_times": ["melt and quench of 2 cells with the learned potential PET-MAD, 64 runs (161 atoms): 1,942 to 5,912 s each on 4 vCPUs (AMD EPYC, Intel Xeon).", "r²SCAN relaxation, 128 runs (161 atoms): 113 to 760 s each on 16 vCPUs (AMD EPYC, Intel Xeon).", "HSE06 single point, 4 runs (161 atoms): 579 to 783 s each on 16 vCPUs (AMD EPYC, Intel Xeon)."]}